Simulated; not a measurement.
{"formula": "Sc6PdAs2S3", "space_group": "C2/m", "property": "orbital make-up of the electronic states", "method": {"name": "r²SCAN, with Löwdin's projections of the states", "program": "our DFT code", "known_error": "In our tests on 61 crystals, our DFT code and VASP agreed within 0.05 eV on a centre and 1 point on a share nine times in ten, but another choice of orbitals often changes a share by 10 to 60% of itself, and typically moves a centre by 0.1 eV, or by 0.3 for an early metal's d and 0.7 for a metal's p."}, "notes": ["Our DFT code projects the states on free atoms' orbitals, made orthogonal by Löwdin's method, and our own script averages over energy, so counts and shares are approximate.", "A shell's centre is the mean energy of the middle 80% of its filled states, over all its element's atoms, and its marks are the means around their 10% and 90% points. Its count includes its share of the bonds, so a formally empty shell has one too.", "Energies are from the Fermi level, and states are counted down to −12 eV, or −17 for Sc 3d, As 4s, As 4p and S 3p. A shell may have gaps between its marks, so its centre is a mean and needn't be a level. Weight in a distant band can pull a mark far out, and the centre too.", "Densities of states are of both spins, and are converged to about 5%, except beside narrow peaks and in dips. Those at the Fermi level are averaged over about 0.1 eV, so beside a steep edge they take in its tail.", "The rest of the states lies in shells that aren't named, such as most elements' outer s, or in no orbital, as between the atoms. Most metals' empty p shells aren't projected on, so their neighbours' counts and shares take in part of that weight.", "The d shell of Sc is wide enough to take in part of the neighbours' states, so its weight in the filled states and at the Fermi level can be too high."], "values": {"filled_shells": {"Sc 3d": {"electrons_per_atom": 1.9, "centre_eV": -3.05, "lower_mark_eV": null, "upper_mark_eV": -0.3}, "Pd 4d": {"electrons_per_atom": 9.3, "centre_eV": -3.56, "lower_mark_eV": -4.2, "upper_mark_eV": -2.7}, "As 4s": {"electrons_per_atom": 1.6, "centre_eV": -11.5, "lower_mark_eV": -11.9, "upper_mark_eV": -10.4}, "As 4p": {"electrons_per_atom": 4.1, "centre_eV": -3.31, "lower_mark_eV": -5.1, "upper_mark_eV": -2.0}, "S 3p": {"electrons_per_atom": 4.8, "centre_eV": -5.3, "lower_mark_eV": -6.4, "upper_mark_eV": -3.8}}, "states_at_the_fermi_level_per_eV_per_atom": 0.46, "mean_states_per_eV_per_atom_in_ranges_from_the_fermi_level": {"−1.5 to 0 eV": 0.22, "−0.3 to 0 eV": 0.41, "0 to 0.3 eV": 0.47, "0 to 1.5 eV": 0.69}, "shares_at_the_fermi_level_percent": {"Sc 3d": 80, "S 3p": 3, "As 4p": 2, "Pd 4d": 2, "the rest": 13}, "states_at_the_fermi_level_per_eV_per_atom_of_its_element": {"Sc 3d": 0.73, "Pd 4d": 0.1, "As 4s": 0.003, "As 4p": 0.065, "S 3p": 0.047}}, "structure": {"cell": {"a": 16.536, "b": 3.747, "c": 7.616, "beta": 104.6}, "sites": [["Sc", "4i", 0.168, 0, 0.5819], ["Sc", "4i", 0.1693, 0, 0.0802], ["Sc", "4i", 0.4966, 0, 0.2542], ["Pd", "2a", 0, 0, 0], ["As", "4i", 0.336, 0, 0.6716], ["S", "2c", 0, 0, 0.5], ["S", "4i", 0.3314, 0, 0.1686]], "relaxed_in": "r²SCAN", "starting_structure": "a calculated one from the Alexandria database"}, "ground_state": {"method": "r²SCAN", "program": "our DFT code", "energy_above_hull_meV_per_atom": 71, "magnetic_order": "none"}, "notes_on_the_results": {"notes": ["Part of Sc 3d lies far down, among the s bands, which pull its lower mark down to −8.1 eV, so that isn't given as a value.", "Within 1.5 eV of the Fermi level the density of states, per eV and atom and averaged over about 0.1 eV, is highest (1.09) at the upper end of that range. Unaveraged, it is under 0.002, as in a gap or a very light band, from about −1.43 to −1.08 eV."]}, "run_times": {"this_property": ["Our DFT code, r²SCAN single point with density of states (12 atoms, 500 k-points, 2,916-point k-mesh for the density of states): 81 s on 16 vCPUs (AMD EPYC)."]}}